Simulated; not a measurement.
{"material": "amorphous Al₁O₀.₃₃N₀.₇₈ on InGaP₂", "family": "amorphous insulators on silicon, germanium and other cubic channels", "design": {"channel": "InGaP2", "host": "Al", "guest": "Al", "share": 0.2, "nitrogen": 0.7}, "what": "one periodic stack of amorphous Al₁O₀.₃₃N₀.₇₈ and InGaP₂(001), with two interfaces", "formula": "Al84Ga24In24N72O30P40", "method": "A stack is periodic, with two abrupt interfaces on InGaP₂(001), and has no native oxide, interlayer, hydrogen or fixed charge. Both of the channel's faces end in Ga and In. The insulator has just enough extra anions to take the electrons of the faces' cut bonds. The channel is an unstrained, ordered cell of eight atoms, and not a random alloy. The insulator was melted and quenched between the faces by the learned potential PET-MAD, with every mass set to 25 u, under restraints that keep the channel whole, its back bonds free of anions, the anions apart and the film unpolarised. Then r²SCAN relaxed it for up to about eight steps at one k-point, with the channel's inner planes held, and lined up the two sides by the potentials at their atoms. The insulator's edges are medians over 6 cells of the glass alone, which PET-MAD quenched and r²SCAN relaxed. They are from PBE0 with 1/ε∞ of exact exchange, in one snapshot of PET-MAD's zero-point and 300 K vibrations. The channel's edges are HSE06's at r²SCAN's lattice, with the valence edge raised as spin–orbit coupling raises r²SCAN's. The code is our DFT code, but for the channel's lattice and spin–orbit shift and the glass's ε∞, which are VASP's.", "check_against_measurements": {"summary": "This method failed its check, against internal photoemission from one group on 12 channels and photoemission from seven groups on silicon. Between channels, a change in the insulator's conduction edge over the channel's valence edge was 0.68 eV off (root mean square), where 0.5 was allowed and predicting no change gives 0.70. A change of insulator was 0.69 eV off for electrons, against 0.64, and 0.87 for holes, against 0.92. Without silica, both were about twice as far off as predicting no change. Against internal photoemission, the conduction edges of insulators other than silica lay 0.5 eV too low on silicon, on average, and 0.5 eV too high on germanium. Barriers for holes were 0.7 eV too high on average, and Al₂O₃'s and HfO₂'s on silicon 0.9 to 2.3 eV too high. Nine of the alloy channels weren't compared, SiGe among them. The channel's gap, which the barrier for electrons subtracts, is unchecked, as are the density, the permittivity and the bonds.", "properties": {}}, "caveats": ["The potential feels no long-range field, and it sets where the ions near the interface end up, and so the interface's dipole. Melting eight pairs again in r²SCAN moved their mean barriers by up to 0.7 eV, and the standard errors leave that out.", "A stack has a gap if r²SCAN gives it over 0.3 eV at its one k-point. The others are averaged in, and the mean is unsound if they are the majority.", "By our own rule, a cell is partly crystallised if its cations' strongest Bragg peak is over half a perfect crystal's. Glassy ones have 0.15 to 0.4 of it, and some lie between.", "The hybrid's gaps of these glasses can miss those of real films by about 2 eV either way. Silica's is 9.9 eV against a measured 8.9 (Afanas'ev and Stesmans, 2000)."], "this_stack": {"electron_barrier_ev": 1.638, "hole_barrier_ev": 0.983, "r2scan_gap_at_one_k_point_ev": 1.305}, "mean_of_all_stacks": {"electron_barrier_ev": 1.311, "hole_barrier_ev": 1.311, "percent_with_a_gap": 90.0}, "partly_crystallised": false, "strongest_bragg_peak_of_the_cations": 0.225, "mean_atom_of_the_channel_faces": {"bonds_to_insulator_anions": 1.688, "bonds_to_insulator_cations": 0.562, "bonds_along_the_face": 0.0, "share_with_under_four_bonds": 0.375}, "largest_force_left_ev_angstrom": 0.038, "quench_ps": 14.1, "structure_from_learned_potential": {"lattice_angstrom": [[11.355, 0.0, 0.0], [0.0, 11.355, 0.0], [0.0, 0.0, 33.268]], "sites_fractional": [["Ga", 0.0387, 0.9848, 0.4394], ["In", 0.2947, 0.3065, 0.4491], ["Ga", 0.9905, 0.5035, 0.4173], ["In", 0.2843, 0.7731, 0.4349], ["Ga", 0.4882, 0.0276, 0.4246], ["In", 0.7156, 0.2278, 0.4248], ["Ga", 0.4838, 0.5038, 0.4073], ["In", 0.7444, 0.7805, 0.421], ["P", 0.1246, 0.3721, 0.3896], ["P", 0.3742, 0.1588, 0.3864], ["P", 0.1296, 0.8738, 0.387], ["P", 0.3772, 0.648, 0.3787], ["P", 0.6203, 0.3781, 0.379], ["P", 0.8914, 0.1239, 0.3919], ["P", 0.6019, 0.8924, 0.3807], ["P", 0.8814, 0.6438, 0.3822], ["Ga", 0.0021, 0.2484, 0.3449], ["In", 0.256, 0.0107, 0.344], ["Ga", 0.0088, 0.7598, 0.3412], ["In", 0.2444, 0.4976, 0.3414], ["Ga", 0.4975, 0.2498, 0.3396], ["In", 0.7582, 0.0095, 0.3424], ["Ga", 0.5047, 0.7586, 0.3382], ["In", 0.7568, 0.5078, 0.3392], ["P", 0.1144, 0.125, 0.2986], ["P", 0.3856, 0.375, 0.2986], ["P", 0.1144, 0.625, 0.2986], ["P", 0.3856, 0.875, 0.2986], ["P", 0.6144, 0.125, 0.2986], ["P", 0.8856, 0.375, 0.2986], ["P", 0.6144, 0.625, 0.2986], ["P", 0.8856, 0.875, 0.2986], ["Ga", 0.0, 0.0, 0.256], ["In", 0.25, 0.25, 0.256], ["Ga", 0.0, 0.5, 0.256], ["In", 0.25, 0.75, 0.256], ["Ga", 0.5, 0.0, 0.256], ["In", 0.75, 0.25, 0.256], ["Ga", 0.5, 0.5, 0.256], ["In", 0.75, 0.75, 0.256], ["P", 0.1144, 0.375, 0.2133], ["P", 0.3856, 0.125, 0.2133], ["P", 0.1144, 0.875, 0.2133], ["P", 0.3856, 0.625, 0.2133], ["P", 0.6144, 0.375, 0.2133], ["P", 0.8856, 0.125, 0.2133], ["P", 0.6144, 0.875, 0.2133], ["P", 0.8856, 0.625, 0.2133], ["Ga", 0.0, 0.25, 0.1707], ["In", 0.25, 0.0, 0.1707], ["Ga", 0.0, 0.75, 0.1707], ["In", 0.25, 0.5, 0.1707], ["Ga", 0.5, 0.25, 0.1707], ["In", 0.75, 0.0, 0.1707], ["Ga", 0.5, 0.75, 0.1707], ["In", 0.75, 0.5, 0.1707], ["P", 0.1144, 0.125, 0.128], ["P", 0.3856, 0.375, 0.128], ["P", 0.1144, 0.625, 0.128], ["P", 0.3856, 0.875, 0.128], ["P", 0.6144, 0.125, 0.128], ["P", 0.8856, 0.375, 0.128], ["P", 0.6144, 0.625, 0.128], ["P", 0.8856, 0.875, 0.128], ["Ga", 0.0061, 0.9961, 0.0868], ["In", 0.2465, 0.256, 0.0836], ["Ga", 0.0119, 0.4894, 0.0838], ["In", 0.2625, 0.7391, 0.0853], ["Ga", 0.5083, 0.9937, 0.0866], ["In", 0.7497, 0.2487, 0.0843], ["Ga", 0.5032, 0.4977, 0.0846], ["In", 0.7526, 0.7438, 0.0841], ["P", 0.1235, 0.3734, 0.0336], ["P", 0.3879, 0.1164, 0.0461], ["P", 0.1264, 0.8715, 0.0452], ["P", 0.4041, 0.6257, 0.0388], ["P", 0.619, 0.3754, 0.038], ["P", 0.8862, 0.1134, 0.0436], ["P", 0.6267, 0.8816, 0.0427], ["P", 0.8842, 0.5996, 0.0436], ["Ga", 0.9589, 0.2157, 0.9897], ["In", 0.2672, 0.9864, 0.0013], ["Ga", 0.9849, 0.7534, 0.0146], ["In", 0.2707, 0.5069, 0.9938], ["Ga", 0.4855, 0.2505, 0.0056], ["In", 0.7898, 0.9666, 0.9974], ["Ga", 0.533, 0.7534, 0.9968], ["In", 0.7745, 0.4692, 0.9891], ["N", 0.2689, 0.9074, 0.5248], ["Al", 0.372, 0.7646, 0.6481], ["N", 0.7975, 0.6895, 0.8966], ["Al", 0.3628, 0.9026, 0.9303], ["N", 0.6301, 0.6484, 0.5988], ["Al", 0.9561, 0.3133, 0.7387], ["O", 0.1358, 0.6609, 0.6046], ["Al", 0.7131, 0.3762, 0.7184], ["N", 0.4299, 0.2567, 0.9548], ["O", 0.0184, 0.8454, 0.4732], ["Al", 0.1358, 0.1712, 0.6821], ["Al", 0.5943, 0.5397, 0.6412], ["Al", 0.6253, 0.008, 0.9034], ["Al", 0.9775, 0.926, 0.8409], ["Al", 0.4905, 0.3982, 0.5672], ["O", 0.3852, 0.0379, 0.5901], ["Al", 0.1752, 0.2795, 0.8661], ["Al", 0.7234, 0.3089, 0.8981], ["Al", 0.3491, 0.3744, 0.8316], ["N", 0.7949, 0.6691, 0.5192], ["Al", 0.2564, 0.0422, 0.4891], ["Al", 0.7262, 0.6422, 0.7122], ["O", 0.2578, 0.1842, 0.6505], ["Al", 0.0937, 0.1069, 0.5986], ["N", 0.9468, 0.7749, 0.824], ["N", 0.8565, 0.3245, 0.6945], ["O", 0.1091, 0.378, 0.9023], ["Al", 0.3296, 0.1847, 0.6047], ["Al", 0.4364, 0.903, 0.508], ["N", 0.6157, 0.9255, 0.6194], ["N", 0.7173, 0.5103, 0.6788], ["N", 0.7448, 0.7757, 0.6795], ["Al", 0.5706, 0.7018, 0.7883], ["Al", 0.3917, 0.1204, 0.7958], ["N", 0.9114, 0.895, 0.6297], ["N", 0.543, 0.7931, 0.5317], ["Al", 0.1814, 0.2854, 0.7655], ["N", 0.8627, 0.037, 0.851], ["Al", 0.7655, 0.9888, 0.6342], ["Al", 0.5969, 0.1159, 0.7389], ["Al", 0.9938, 0.1504, 0.5148], ["O", 0.6942, 0.1562, 0.9076], ["Al", 0.8229, 0.3662, 0.8284], ["Al", 0.4682, 0.6029, 0.7128], ["O", 0.918, 0.384, 0.6198], ["Al", 0.7229, 0.0051, 0.8161], ["N", 0.469, 0.537, 0.5353], ["Al", 0.9725, 0.004, 0.6685], ["Al", 0.8253, 0.7649, 0.7879], ["O", 0.688, 0.4415, 0.9267], ["N", 0.112, 0.9963, 0.6978], ["O", 0.5614, 0.6511, 0.8869], ["N", 0.3388, 0.7887, 0.8923], ["Al", 0.1126, 0.0496, 0.7502], ["Al", 0.6762, 0.7503, 0.8627], ["Al", 0.6185, 0.287, 0.8023], ["N", 0.9022, 0.5115, 0.8294], ["N", 0.5939, 0.632, 0.7424], ["O", 0.6127, 0.6465, 0.4616], ["N", 0.0145, 0.79, 0.5459], ["Al", 0.4798, 0.0138, 0.6322], ["N", 0.9841, 0.0537, 0.5611], ["N", 0.8764, 0.286, 0.8764], ["O", 0.7708, 0.9032, 0.7697], ["N", 0.336, 0.5319, 0.8494], ["Al", 0.8284, 0.5186, 0.4986], ["Al", 0.1061, 0.0478, 0.9116], ["O", 0.0148, 0.287, 0.5385], ["Al", 0.6233, 0.2394, 0.6003], ["Al", 0.6646, 0.7474, 0.499], ["N", 0.3824, 0.9304, 0.6644], ["Al", 0.7887, 0.786, 0.9423], ["O", 0.7625, 0.9509, 0.5518], ["Al", 0.9929, 0.5992, 0.7302], ["Al", 0.2562, 0.2818, 0.5353], ["O", 0.3588, 0.3197, 0.5757], ["N", 0.758, 0.8736, 0.4771], ["N", 0.3429, 0.1833, 0.4983], ["N", 0.0324, 0.4529, 0.7508], ["O", 0.501, 0.1775, 0.6329], ["Al", 0.7626, 0.5991, 0.5697], ["Al", 0.1807, 0.7693, 0.872], ["Al", 0.5069, 0.3244, 0.6657], ["Al", 0.7779, 0.5504, 0.7895], ["N", 0.9648, 0.5034, 0.4704], ["Al", 0.8771, 0.4736, 0.6637], ["N", 0.0109, 0.1508, 0.6449], ["Al", 0.0138, 0.9056, 0.585], ["Al", 0.893, 0.808, 0.5071], ["Al", 0.1001, 0.5139, 0.5005], ["O", 0.6974, 0.4228, 0.481], ["Al", 0.1322, 0.6251, 0.6542], ["Al", 0.621, 0.7694, 0.6413], ["N", 0.3172, 0.5179, 0.9306], ["N", 0.2912, 0.3254, 0.7305], ["N", 0.4673, 0.0075, 0.9066], ["Al", 0.9722, 0.3091, 0.9189], ["N", 0.8472, 0.6468, 0.7503], ["Al", 0.3752, 0.139, 0.918], ["N", 0.5995, 0.1219, 0.4578], ["N", 0.8965, 0.3488, 0.9654], ["N", 0.226, 0.7505, 0.6723], ["N", 0.0872, 0.6422, 0.8866], ["N", 0.2499, 0.0314, 0.9384], ["N", 0.6293, 0.9118, 0.8546], ["O", 0.1917, 0.4979, 0.6723], ["Al", 0.9345, 0.6458, 0.8635], ["N", 0.3764, 0.9372, 0.4561], ["N", 0.4294, 0.4616, 0.4574], ["N", 0.7498, 0.95, 0.9335], ["Al", 0.0166, 0.6549, 0.5752], ["O", 0.23, 0.1392, 0.786], ["O", 0.0905, 0.719, 0.7443], ["N", 0.4511, 0.2851, 0.7996], ["Al", 0.6989, 0.029, 0.4945], ["N", 0.582, 0.2717, 0.7128], ["N", 0.8011, 0.4414, 0.549], ["Al", 0.4925, 0.6796, 0.5665], ["O", 0.3801, 0.777, 0.5935], ["N", 0.3489, 0.9914, 0.8281], ["Al", 0.4054, 0.6389, 0.8861], ["N", 0.9044, 0.8286, 0.9773], ["N", 0.7069, 0.6841, 0.8147], ["N", 0.1775, 0.3616, 0.8176], ["N", 0.1041, 0.1374, 0.8624], ["Al", 0.5056, 0.1652, 0.5081], ["O", 0.0939, 0.9108, 0.8798], ["N", 0.9699, 0.6128, 0.6741], ["Al", 0.4206, 0.9622, 0.7177], ["O", 0.0323, 0.5216, 0.5493], ["Al", 0.3321, 0.5335, 0.4985], ["N", 0.6623, 0.1317, 0.7894], ["N", 0.2153, 0.6568, 0.4899], ["Al", 0.3242, 0.6335, 0.8038], ["Al", 0.838, 0.0766, 0.909], ["Al", 0.6124, 0.9194, 0.5622], ["Al", 0.243, 0.7361, 0.7267], ["Al", 0.9494, 0.1758, 0.8424], ["N", 0.7645, 0.153, 0.6116], ["Al", 0.4559, 0.8979, 0.858], ["Al", 0.1858, 0.521, 0.8933], ["O", 0.595, 0.9717, 0.7146], ["N", 0.4345, 0.1047, 0.7436], ["N", 0.5828, 0.2736, 0.5445], ["Al", 0.3299, 0.8555, 0.7966], ["N", 0.6598, 0.6867, 0.966], ["N", 0.5483, 0.0184, 0.5248], ["Al", 0.9485, 0.3968, 0.5666], ["N", 0.3331, 0.2715, 0.8805], ["O", 0.4443, 0.4592, 0.6876], ["O", 0.4005, 0.8524, 0.9788], ["N", 0.1024, 0.0917, 0.4761], ["O", 0.6714, 0.3428, 0.8493], ["Al", 0.7285, 0.3134, 0.5223], ["N", 0.0763, 0.9618, 0.7955], ["Al", 0.1423, 0.7991, 0.5102], ["N", 0.3167, 0.8701, 0.744], ["Al", 0.8284, 0.0908, 0.5623], ["Al", 0.2882, 0.914, 0.5799], ["N", 0.0713, 0.2021, 0.7339], ["N", 0.1573, 0.9497, 0.6107], ["O", 0.2019, 0.1791, 0.571], ["N", 0.5674, 0.3908, 0.6183], ["O", 0.8771, 0.6493, 0.6021], ["Al", 0.3754, 0.369, 0.922], ["N", 0.2133, 0.7521, 0.8165], ["N", 0.9811, 0.1339, 0.9365], ["N", 0.3272, 0.601, 0.7448], ["Al", 0.8811, 0.2444, 0.6446], ["Al", 0.0802, 0.7926, 0.7907], ["N", 0.8069, 0.1635, 0.5112], ["Al", 0.432, 0.2707, 0.742], ["N", 0.4992, 0.6767, 0.6631], ["Al", 0.6718, 0.5956, 0.9199], ["Al", 0.736, 0.9067, 0.7155], ["Al", 0.0341, 0.4386, 0.8048], ["N", 0.2246, 0.4095, 0.5026], ["N", 0.7285, 0.3974, 0.7758], ["O", 0.9377, 0.2782, 0.8001], ["Al", 0.5634, 0.5116, 0.4854], ["N", 0.4475, 0.7551, 0.8156], ["Al", 0.1891, 0.0415, 0.827], ["Al", 0.2108, 0.9148, 0.6639], ["O", 0.817, 0.0151, 0.6872], ["Al", 0.8837, 0.7379, 0.6489], ["Al", 0.2852, 0.4676, 0.7103]]}, "structure_after_r2scan": {"lattice_angstrom": [[11.355, 0.0, 0.0], [0.0, 11.355, 0.0], [0.0, 0.0, 33.268]], "sites_fractional": [["Ga", 0.0223, 0.9776, 0.4397], ["In", 0.2874, 0.2969, 0.4487], ["Ga", 0.9819, 0.498, 0.4177], ["In", 0.2705, 0.7639, 0.4353], ["Ga", 0.4774, 0.0188, 0.4261], ["In", 0.7032, 0.2216, 0.4286], ["Ga", 0.4923, 0.5188, 0.4154], ["In", 0.7557, 0.7923, 0.4181], ["P", 0.1207, 0.3698, 0.3901], ["P", 0.372, 0.1555, 0.3866], ["P", 0.1225, 0.8718, 0.3874], ["P", 0.3772, 0.6457, 0.3805], ["P", 0.6158, 0.3792, 0.3826], ["P", 0.8836, 0.1207, 0.3937], ["P", 0.5967, 0.8902, 0.3809], ["P", 0.8811, 0.6428, 0.3816], ["Ga", 0.9996, 0.246, 0.3457], ["In", 0.2532, 0.0078, 0.3446], ["Ga", 0.0083, 0.7583, 0.3407], ["In", 0.2453, 0.4968, 0.3428], ["Ga", 0.4977, 0.2518, 0.341], ["In", 0.7549, 0.008, 0.3426], ["Ga", 0.502, 0.7554, 0.3386], ["In", 0.7522, 0.5025, 0.3404], ["P", 0.1144, 0.125, 0.2986], ["P", 0.3856, 0.375, 0.2986], ["P", 0.1144, 0.625, 0.2986], ["P", 0.3856, 0.875, 0.2986], ["P", 0.6144, 0.125, 0.2986], ["P", 0.8856, 0.375, 0.2986], ["P", 0.6144, 0.625, 0.2986], ["P", 0.8856, 0.875, 0.2986], ["Ga", 0.0, 0.0, 0.256], ["In", 0.25, 0.25, 0.256], ["Ga", 0.0, 0.5, 0.256], ["In", 0.25, 0.75, 0.256], ["Ga", 0.5, 0.0, 0.256], ["In", 0.75, 0.25, 0.256], ["Ga", 0.5, 0.5, 0.256], ["In", 0.75, 0.75, 0.256], ["P", 0.1144, 0.375, 0.2133], ["P", 0.3856, 0.125, 0.2133], ["P", 0.1144, 0.875, 0.2133], ["P", 0.3856, 0.625, 0.2133], ["P", 0.6144, 0.375, 0.2133], ["P", 0.8856, 0.125, 0.2133], ["P", 0.6144, 0.875, 0.2133], ["P", 0.8856, 0.625, 0.2133], ["Ga", 0.0, 0.25, 0.1707], ["In", 0.25, 0.0, 0.1707], ["Ga", 0.0, 0.75, 0.1707], ["In", 0.25, 0.5, 0.1707], ["Ga", 0.5, 0.25, 0.1707], ["In", 0.75, 0.0, 0.1707], ["Ga", 0.5, 0.75, 0.1707], ["In", 0.75, 0.5, 0.1707], ["P", 0.1144, 0.125, 0.128], ["P", 0.3856, 0.375, 0.128], ["P", 0.1144, 0.625, 0.128], ["P", 0.3856, 0.875, 0.128], ["P", 0.6144, 0.125, 0.128], ["P", 0.8856, 0.375, 0.128], ["P", 0.6144, 0.625, 0.128], ["P", 0.8856, 0.875, 0.128], ["Ga", 0.0058, 0.9951, 0.0869], ["In", 0.2469, 0.2551, 0.0835], ["Ga", 0.0123, 0.4874, 0.084], ["In", 0.2611, 0.7389, 0.0851], ["Ga", 0.5083, 0.9925, 0.0867], ["In", 0.7488, 0.2483, 0.0841], ["Ga", 0.5025, 0.4957, 0.0843], ["In", 0.7532, 0.7422, 0.0841], ["P", 0.117, 0.3669, 0.034], ["P", 0.3849, 0.1109, 0.0463], ["P", 0.1206, 0.8681, 0.0453], ["P", 0.3979, 0.6195, 0.0389], ["P", 0.6139, 0.3703, 0.0377], ["P", 0.8796, 0.1058, 0.044], ["P", 0.6214, 0.8752, 0.0427], ["P", 0.881, 0.5941, 0.0439], ["Ga", 0.9455, 0.2068, 0.9895], ["In", 0.2626, 0.9811, 0.0018], ["Ga", 0.977, 0.7502, 0.0148], ["In", 0.2629, 0.4985, 0.9941], ["Ga", 0.4809, 0.2425, 0.0046], ["In", 0.7835, 0.958, 0.9968], ["Ga", 0.5259, 0.7435, 0.9977], ["In", 0.7674, 0.4645, 0.9895], ["N", 0.2506, 0.8916, 0.5243], ["Al", 0.3539, 0.7483, 0.6484], ["N", 0.783, 0.6737, 0.8974], ["Al", 0.3481, 0.8882, 0.9308], ["N", 0.6115, 0.6322, 0.5992], ["Al", 0.9409, 0.2971, 0.7389], ["O", 0.1146, 0.6445, 0.6053], ["Al", 0.6952, 0.3593, 0.7196], ["N", 0.4199, 0.2445, 0.9544], ["O", 0.997, 0.8338, 0.4725], ["Al", 0.1149, 0.1518, 0.6826], ["Al", 0.5752, 0.5233, 0.6425], ["Al", 0.61, 0.9924, 0.904], ["Al", 0.9603, 0.9099, 0.8418], ["Al", 0.4706, 0.3809, 0.5697], ["O", 0.3662, 0.0205, 0.5905], ["Al", 0.1594, 0.2633, 0.866], ["Al", 0.7057, 0.2935, 0.8986], ["Al", 0.3314, 0.3592, 0.8315], ["N", 0.7729, 0.6515, 0.5178], ["Al", 0.2403, 0.0303, 0.4898], ["Al", 0.7074, 0.6268, 0.7131], ["O", 0.2341, 0.1658, 0.65], ["Al", 0.077, 0.0904, 0.5996], ["N", 0.9297, 0.7588, 0.8248], ["N", 0.8388, 0.3078, 0.6954], ["O", 0.0939, 0.363, 0.9018], ["Al", 0.3104, 0.1667, 0.605], ["Al", 0.419, 0.8873, 0.508], ["N", 0.5976, 0.9079, 0.6191], ["N", 0.6991, 0.4939, 0.68], ["N", 0.7263, 0.7594, 0.6797], ["Al", 0.5542, 0.6886, 0.7893], ["Al", 0.3739, 0.1025, 0.7966], ["N", 0.8925, 0.8782, 0.63], ["N", 0.5255, 0.7737, 0.53], ["Al", 0.1666, 0.2663, 0.7659], ["N", 0.8462, 0.0218, 0.8517], ["Al", 0.746, 0.9719, 0.6355], ["Al", 0.5791, 0.0984, 0.7397], ["Al", 0.9773, 0.1365, 0.5166], ["O", 0.6783, 0.1413, 0.9091], ["Al", 0.805, 0.3496, 0.829], ["Al", 0.4492, 0.5895, 0.7134], ["O", 0.8992, 0.3683, 0.621], ["Al", 0.706, 0.9889, 0.8169], ["N", 0.4491, 0.5182, 0.5375], ["Al", 0.9532, 0.9863, 0.6692], ["Al", 0.8072, 0.7479, 0.789], ["O", 0.6731, 0.4264, 0.9272], ["N", 0.093, 0.9794, 0.6982], ["O", 0.5452, 0.637, 0.8892], ["N", 0.3227, 0.7726, 0.8936], ["Al", 0.0977, 0.0318, 0.751], ["Al", 0.6609, 0.7342, 0.8638], ["Al", 0.601, 0.2697, 0.8031], ["N", 0.8859, 0.4945, 0.8299], ["N", 0.574, 0.625, 0.7425], ["O", 0.5845, 0.6144, 0.4611], ["N", 0.9946, 0.7751, 0.5455], ["Al", 0.461, 0.9961, 0.6323], ["N", 0.9666, 0.0379, 0.5621], ["N", 0.8588, 0.27, 0.8769], ["O", 0.7518, 0.8852, 0.7705], ["N", 0.3198, 0.5164, 0.8502], ["Al", 0.8096, 0.5001, 0.4987], ["Al", 0.0902, 0.0337, 0.9126], ["O", 0.9958, 0.2739, 0.5401], ["Al", 0.6035, 0.2216, 0.602], ["Al", 0.6428, 0.7255, 0.4952], ["N", 0.3641, 0.9129, 0.6649], ["Al", 0.7779, 0.7718, 0.943], ["O", 0.7442, 0.9357, 0.5505], ["Al", 0.9736, 0.5846, 0.7309], ["Al", 0.2384, 0.2665, 0.5357], ["O", 0.3398, 0.3015, 0.5769], ["N", 0.7388, 0.8575, 0.4767], ["N", 0.3278, 0.1708, 0.4985], ["N", 0.0133, 0.4382, 0.751], ["O", 0.481, 0.1599, 0.634], ["Al", 0.7433, 0.5844, 0.5696], ["Al", 0.1646, 0.7544, 0.8731], ["Al", 0.4881, 0.3086, 0.6674], ["Al", 0.7625, 0.5335, 0.7906], ["N", 0.9455, 0.4846, 0.4701], ["Al", 0.8582, 0.457, 0.6651], ["N", 0.9908, 0.1328, 0.6454], ["Al", 0.9951, 0.8899, 0.5853], ["Al", 0.8723, 0.7923, 0.507], ["Al", 0.08, 0.4951, 0.5009], ["O", 0.679, 0.3996, 0.4824], ["Al", 0.1142, 0.6076, 0.6549], ["Al", 0.6025, 0.7524, 0.6417], ["N", 0.3052, 0.5048, 0.9304], ["N", 0.2759, 0.308, 0.7308], ["N", 0.4522, 0.9923, 0.9067], ["Al", 0.9566, 0.2961, 0.9187], ["N", 0.8283, 0.6309, 0.751], ["Al", 0.3612, 0.1247, 0.9182], ["N", 0.587, 0.1102, 0.4599], ["N", 0.8864, 0.3412, 0.9655], ["N", 0.2081, 0.7336, 0.6726], ["N", 0.0719, 0.626, 0.8868], ["N", 0.236, 0.0195, 0.9389], ["N", 0.6139, 0.895, 0.8555], ["O", 0.1776, 0.4813, 0.672], ["Al", 0.9194, 0.6296, 0.8638], ["N", 0.3621, 0.9276, 0.4564], ["N", 0.4123, 0.4465, 0.4585], ["N", 0.7359, 0.9352, 0.9339], ["Al", 0.9974, 0.6406, 0.5754], ["O", 0.2124, 0.1206, 0.7865], ["O", 0.0719, 0.7039, 0.745], ["N", 0.4337, 0.2666, 0.8007], ["Al", 0.6823, 0.013, 0.4962], ["N", 0.5644, 0.2543, 0.7136], ["N", 0.7821, 0.4267, 0.5498], ["Al", 0.475, 0.6633, 0.5667], ["O", 0.363, 0.7612, 0.5934], ["N", 0.3313, 0.9748, 0.8293], ["Al", 0.3889, 0.6217, 0.8884], ["N", 0.8982, 0.8211, 0.9759], ["N", 0.6897, 0.6658, 0.8159], ["N", 0.1615, 0.345, 0.8175], ["N", 0.0873, 0.1219, 0.863], ["Al", 0.4893, 0.1494, 0.5095], ["O", 0.0776, 0.8962, 0.8807], ["N", 0.9516, 0.5965, 0.6745], ["Al", 0.4024, 0.9451, 0.7183], ["O", 0.011, 0.5082, 0.5491], ["Al", 0.3128, 0.5189, 0.4989], ["N", 0.6457, 0.1151, 0.7899], ["N", 0.1964, 0.6428, 0.4887], ["Al", 0.3075, 0.619, 0.8046], ["Al", 0.8225, 0.063, 0.9094], ["Al", 0.5956, 0.8995, 0.5618], ["Al", 0.2244, 0.7203, 0.7272], ["Al", 0.933, 0.1601, 0.8428], ["N", 0.7454, 0.1357, 0.6126], ["Al", 0.4398, 0.8797, 0.8586], ["Al", 0.1715, 0.5055, 0.8928], ["O", 0.5763, 0.9543, 0.7151], ["N", 0.4173, 0.0873, 0.7445], ["N", 0.5648, 0.2575, 0.5463], ["Al", 0.3118, 0.8404, 0.7971], ["N", 0.6531, 0.6717, 0.9678], ["N", 0.5302, 0.0012, 0.5254], ["Al", 0.9295, 0.3835, 0.5679], ["N", 0.3169, 0.257, 0.881], ["O", 0.4278, 0.4443, 0.6888], ["O", 0.3911, 0.8428, 0.9796], ["N", 0.0859, 0.0794, 0.4777], ["O", 0.6533, 0.3256, 0.85], ["Al", 0.7119, 0.2952, 0.5247], ["N", 0.0585, 0.9455, 0.7964], ["Al", 0.1224, 0.7849, 0.5093], ["N", 0.2958, 0.8556, 0.7446], ["Al", 0.8111, 0.0737, 0.5635], ["Al", 0.2694, 0.8972, 0.5797], ["N", 0.0551, 0.1848, 0.7345], ["N", 0.1389, 0.9321, 0.6107], ["O", 0.184, 0.1599, 0.5703], ["N", 0.5488, 0.3736, 0.62], ["O", 0.8577, 0.6361, 0.6016], ["Al", 0.3627, 0.3556, 0.9217], ["N", 0.1961, 0.7365, 0.8175], ["N", 0.9647, 0.1216, 0.9369], ["N", 0.3084, 0.5852, 0.7456], ["Al", 0.8626, 0.2277, 0.6456], ["Al", 0.0632, 0.7771, 0.7916], ["N", 0.7908, 0.1484, 0.5127], ["Al", 0.4155, 0.2534, 0.7433], ["N", 0.4802, 0.6592, 0.663], ["Al", 0.6582, 0.5811, 0.9212], ["Al", 0.717, 0.889, 0.7164], ["Al", 0.0162, 0.4201, 0.8048], ["N", 0.2067, 0.3952, 0.5035], ["N", 0.7096, 0.3817, 0.7769], ["O", 0.9219, 0.2634, 0.8008], ["Al", 0.5424, 0.4832, 0.4901], ["N", 0.4304, 0.7414, 0.8161], ["Al", 0.1716, 0.0243, 0.8279], ["Al", 0.1923, 0.8979, 0.6642], ["O", 0.799, 0.9972, 0.6882], ["Al", 0.8647, 0.7214, 0.6491], ["Al", 0.2686, 0.4508, 0.7108]]}, "definitions": "The barrier for holes is the channel's valence edge less the insulator's, and that for electrons is the insulator's conduction edge less the channel's. By our own rule, the glass's valence edge passes over one filled level for every 20 anions, which in oxides usually puts it 0.2 to 0.7 eV under the highest, and with nitrogen can put it further. Its conduction edge passes over up to as many empty levels that are spread over fewer than ten atoms.", "run_times": ["r²SCAN and HSE06 on the channel's crystal in our DFT code (8 atoms): 85 s on 16 vCPUs (Intel Xeon).", "melt, quench and vibrations of the glass with PET-MAD, 6 runs (135 atoms): 2,981 to 3,969 s each on 4 vCPUs (AMD EPYC).", "r²SCAN relaxation of the glass in our DFT code, 6 runs (135 atoms): 101 to 313 s each on 16 vCPUs (AMD EPYC, Intel Xeon).", "levels of the glass in our DFT code, once with HSE06 and twice with dielectric-dependent PBE0, 6 runs (135 atoms): 125 to 267 s each on 16 vCPUs (AMD EPYC).", "melt and quench of the insulator on the channel with PET-MAD, 10 runs (274 atoms): 1,048 to 1,700 s each on 16 vCPUs (AMD EPYC, Intel Xeon).", "r²SCAN relaxation of the stack in our DFT code, 10 runs (274 atoms): 141 to 676 s each on 16 vCPUs (AMD EPYC, Intel Xeon)."]}